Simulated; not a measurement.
{"formula": "AgRu(SO4)2", "space_group": "C2/m", "property": "altermagnetism and spin splitting", "method": {"name": "r²SCAN", "program": "dft", "known_error": "Its classing of a given order agreed with a second analysis for all 137 antiferromagnets in our tests, so it is as sure as the calculated order and structure."}, "notes": ["In the calculated order, spins are opposed in half of the Ru–Ru pairs at 4.79 Å and in all at 5.18 Å. The real crystal's pattern can be another.", "The remaining notes are on the crystal's structure and ground state.", "r²SCAN can choose the wrong magnetic order, or give one to a crystal that really has none."], "caution": "The crystal's structure or ground state is in some doubt; see the notes after the results.", "structure": {"cell": {"a": 8.05, "b": 5.175, "c": 7.312, "beta": 89.38}, "sites": [["Ag", "2a", 0, 0, 0], ["Ru", "2c", 0, 0, 0.5], ["S", "4i", 0.3619, 0, 0.2859], ["O", "4i", 0.252, 0, 0.4476], ["O", "4i", 0.2829, 0, 0.1099], ["O", "8j", 0.0248, 0.2666, 0.7026]], "relaxed_in": "r²SCAN", "starting_structure": "a calculated one, made by putting other elements into a structure from the Materials Project or the Crystallography Open Database and relaxing it with the learned potential PET-OMat"}, "values": {"is_altermagnet": false, "largest_spin_moment_within_a_sphere_μB": 0.62}, "ground_state": {"method": "r²SCAN", "program": "dft", "energy_above_hull_meV_per_atom": 0, "magnetic_order": "antiferromagnetic"}, "notes_on_the_results": {"notes": ["It isn't an altermagnet, since a translation takes one spin's atoms to the other's, which makes the two spins' bands the same at every k-point. None of the orders that were searched is one.", "The remaining notes are on the crystal's structure and ground state.", "Without a U, the gap in r²SCAN of a compound with moments on an open d shell can be several times too narrow.", "The ground state leaves out spin–orbit coupling, which is strong on Ru, and can change or remove the moments, and with them the order and any gap."]}}